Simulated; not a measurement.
{"material": "amorphous Al₃₄B₃₃Si₃₃ oxide", "family": "silicate glasses and oxynitrides", "design": {"base": "Si", "second": "Al", "second_percent": 34, "third": "B", "third_percent": 33, "fourth": null, "fourth_percent": 0, "nitrogen": 0}, "nominal_atomic_percent": {"Al": 12.76, "B": 12.38, "O": 62.48, "Si": 12.38}, "method": "One cell of this glass, which learned potentials quenched from the melt and DFT then relaxed. One cell's values scatter about the glass's. Springs kept the hot anions from pairing. So fast a quench leaves more disorder than a real glass has, and the composition may really crystallise or unmix. VASP then calculated the cells in r²SCAN+rVV10 at one k-point, without spin. A cell counts as relaxed if no force is over 0.15 eV/Å. A learned potential proposes how the ions follow a strain or a field, and directions in which it slides are pinned. That can leave one cell's modulus a fifth too high. The moduli are Voigt's averages, an upper bound. Neighbours are counted within 1.32 times the cation's usual distance to its three nearest anions, and their means are over the cations. The mean bond length averages each kind of bond's median. The formation energy is from the elements' crystals and molecules, whose runs had their own cutoff and k-meshes, with no correction. The electrons' responses are plain r²SCAN's. The spectrum is of independent electrons on a finer mesh, with the empty bands raised by HSE06's shift. Tauc's line is fitted where α is 30,000 to 200,000 per cm, and no gap is given where it ends well below the cells' lowest transitions. The index is at 633 nm, from ε∞ in a finite field, with that spectrum's dispersion.", "check_against_measurements": {"summary": "Against measurements on dense films and bulk glasses of oxides and oxynitrides, this method's mean error, and its root-mean-square error in a change, were: density 1% low and 5% (45 cases); Young's modulus 18% low and 21% (29 cases); index 1% high and 3% (34 cases); dielectric constant κ 3% low and 37% (76 cases); Tauc gap 13% low and 23% (31 cases, and 1 with no value). Over amorphous materials of all sorts, they were 1% high and 2% for 50 bond lengths, and 1% high and 13% for 53 coordination numbers. No formation energy or thermal conductivity was compared.", "properties": {"density": {"bar": "met", "least_change_taken_as_resolved": "12%"}, "Young's modulus": {"bar": "missed, with an error in a change of 21% (23% among films), against a bar of 11% and 64% for predicting no change", "least_change_taken_as_resolved": "26%"}, "refractive index": {"bar": "missed, with an error in a change of 4.1% among films, against a bar of 3.5% and 19% for predicting no change", "least_change_taken_as_resolved": "7%"}, "dielectric constant κ": {"bar": "missed, with an error in a change of 37% (45% among films), against a bar of 15% and 90% for predicting no change", "least_change_taken_as_resolved": "57%"}, "Tauc gap": {"bar": "missed, with an error in a change of 23%, against a bar of 9% and 39% for predicting no change", "least_change_taken_as_resolved": "26%"}, "mean bond length": {"bar": "missed, with an error in a change of 2.7% among films, against a bar of 2% and 22% for predicting no change", "least_change_taken_as_resolved": "4%"}, "mean coordination number": {"bar": "missed, with an error in a change of 13% (15% among films), against a bar of 10% and 69% for predicting no change", "least_change_taken_as_resolved": "17%"}}}, "atoms_in_the_cell": {"Al": 12, "B": 12, "O": 62, "Si": 13}, "density_g_per_cm3": 2.363, "youngs_modulus_gpa": 75.444, "mean_coordination": 3.811, "mean_bond_length_angstrom": 1.61, "formation_energy_ev_per_atom": -2.862, "static_dielectric_constant": 4.805, "refractive_index": 1.524, "tauc_gap_ev": 6.654, "bulk_modulus_gpa": 43.986, "shear_modulus_gpa": 31.069, "electronic_dielectric_constant": 2.294, "hse06_gap_between_levels_at_gamma_ev": 5.603, "failures": [], "structure_from_the_learned_potential": {"cubic_cell_side_angstrom": 10.822, "positions_angstrom": {"Al": [[3.113, 5.706, 9.316], [4.944, 8.553, 9.731], [9.608, 9.122, 8.307], [5.26, 9.562, 2.23], [2.295, 4.35, 5.367], [9.92, 0.821, 9.748], [3.201, 1.654, 5.758], [1.046, 0.38, 7.537], [0.073, 6.697, 10.16], [9.343, 5.306, 1.018], [10.664, 2.53, 1.193], [8.025, 2.925, 2.683]], "B": [[8.881, 7.833, 10.34], [0.215, 8.242, 6.058], [6.697, 7.414, 7.098], [8.918, 1.865, 5.046], [7.141, 9.014, 8.735], [4.796, 6.887, 0.631], [3.241, 0.26, 3.323], [2.235, 6.707, 4.101], [8.948, 3.29, 9.857], [0.695, 2.228, 5.133], [1.665, 1.514, 10.134], [5.882, 5.251, 4.514]], "O": [[1.656, 1.336, 8.834], [8.727, 0.862, 5.979], [1.029, 7.158, 6.368], [9.975, 5.73, 7.783], [3.758, 0.656, 7.052], [7.908, 2.443, 4.351], [9.943, 8.433, 6.801], [1.846, 9.716, 7.2], [0.993, 6.29, 3.579], [1.302, 1.408, 6.094], [9.337, 7.044, 3.069], [3.866, 10.559, 2.251], [6.593, 7.957, 5.89], [1.337, 6.271, 8.953], [4.223, 9.038, 6.2], [1.221, 3.461, 1.588], [10.327, 8.306, 9.896], [6.62, 3.54, 1.83], [0.124, 6.265, 1.121], [0.437, 1.275, 0.041], [2.681, 4.641, 10.553], [5.086, 4.569, 3.68], [10.211, 2.282, 4.815], [9.171, 5.559, 5.297], [5.632, 5.224, 5.848], [8.86, 4.687, 2.632], [8.299, 8.431, 0.633], [5.005, 8.24, 0.879], [5.639, 3.715, 7.974], [7.66, 3.651, 9.585], [5.172, 5.819, 1.343], [6.306, 10.598, 5.805], [9.061, 6.368, 10.452], [3.76, 1.125, 4.213], [3.819, 9.449, 8.854], [0.376, 8.954, 4.906], [1.915, 10.635, 3.58], [9.531, 2.365, 9.099], [6.108, 8.11, 8.204], [2.62, 8.01, 3.879], [7.813, 9.946, 7.82], [10.375, 10.691, 8.358], [1.292, 4.602, 6.767], [9.69, 3.839, 0.107], [7.495, 6.358, 7.368], [6.971, 5.932, 3.98], [8.155, 3.88, 7.036], [1.599, 3.025, 4.51], [6.681, 10.344, 1.594], [3.779, 5.479, 7.756], [3.935, 3.502, 1.711], [3.686, 3.403, 6.113], [6.488, 9.569, 9.91], [8.64, 0.04, 10.551], [2.709, 2.01, 0.003], [4.282, 6.837, 10.12], [8.265, 8.191, 9.082], [2.967, 5.796, 4.726], [5.523, 8.961, 3.811], [9.258, 2.004, 1.948], [7.002, 1.583, 7.778], [0.588, 8.622, 2.36]], "Si": [[7.579, 9.889, 0.392], [5.605, 9.176, 5.37], [3.451, 9.915, 7.345], [7.418, 0.368, 6.792], [1.437, 9.126, 3.696], [8.558, 5.826, 3.829], [0.725, 5.934, 7.373], [7.14, 3.156, 8.093], [0.07, 7.118, 2.554], [4.682, 4.454, 6.924], [8.675, 5.395, 6.845], [2.624, 3.432, 0.789], [5.25, 4.321, 2.085]]}}, "structure_relaxed_by_dft": {"cubic_cell_side_angstrom": 10.836, "positions_angstrom": {"Al": [[3.102, 5.729, 9.337], [4.958, 8.587, 9.725], [9.624, 9.114, 8.313], [5.282, 9.57, 2.215], [2.307, 4.334, 5.402], [9.952, 0.815, 9.762], [3.126, 1.68, 5.68], [1.053, 0.322, 7.576], [0.056, 6.682, 10.152], [9.346, 5.3, 1.019], [10.675, 2.534, 1.213], [8.029, 2.946, 2.698]], "B": [[8.883, 7.834, 10.345], [0.221, 8.236, 6.061], [6.703, 7.428, 7.105], [8.922, 1.921, 5.071], [7.156, 9.034, 8.741], [4.812, 6.907, 0.614], [3.266, 0.248, 3.293], [2.235, 6.697, 4.099], [8.979, 3.285, 9.864], [0.666, 2.188, 5.198], [1.676, 1.518, 10.16], [5.883, 5.286, 4.528]], "O": [[1.677, 1.272, 8.868], [8.746, 0.89, 5.98], [1.023, 7.134, 6.362], [9.979, 5.725, 7.799], [3.686, 0.664, 6.976], [7.907, 2.495, 4.377], [9.961, 8.431, 6.807], [1.851, 9.669, 7.23], [0.995, 6.289, 3.559], [1.206, 1.314, 6.125], [9.355, 7.064, 3.075], [3.87, 10.545, 2.211], [6.61, 7.984, 5.898], [1.33, 6.258, 8.951], [4.244, 9.05, 6.204], [1.221, 3.463, 1.628], [10.344, 8.295, 9.893], [6.633, 3.559, 1.832], [0.112, 6.268, 1.108], [0.439, 1.293, 0.055], [2.658, 4.693, 10.601], [5.098, 4.612, 3.674], [10.215, 2.385, 4.859], [9.182, 5.574, 5.307], [5.62, 5.249, 5.863], [8.859, 4.708, 2.642], [8.316, 8.452, 0.625], [5.03, 8.257, 0.871], [5.65, 3.733, 7.992], [7.686, 3.645, 9.592], [5.187, 5.831, 1.316], [6.325, 10.619, 5.813], [9.049, 6.361, 10.47], [3.79, 1.116, 4.178], [3.867, 9.524, 8.846], [0.394, 8.957, 4.911], [1.937, 10.635, 3.575], [9.575, 2.364, 9.107], [6.112, 8.123, 8.216], [2.626, 8.003, 3.887], [7.835, 9.962, 7.822], [10.39, 10.676, 8.39], [1.261, 4.572, 6.767], [9.707, 3.832, 0.119], [7.499, 6.368, 7.37], [6.982, 5.966, 4.005], [8.156, 3.884, 7.038], [1.695, 2.905, 4.622], [6.702, 10.362, 1.6], [3.761, 5.467, 7.781], [3.937, 3.531, 1.721], [3.701, 3.404, 6.129], [6.509, 9.59, 9.923], [8.662, 0.06, 10.574], [2.713, 2.064, 10.831], [4.265, 6.877, 10.122], [8.273, 8.197, 9.085], [2.95, 5.77, 4.727], [5.529, 8.987, 3.807], [9.275, 2.021, 1.99], [7.013, 1.588, 7.784], [0.605, 8.625, 2.351]], "Si": [[7.599, 9.917, 0.391], [5.623, 9.201, 5.369], [3.455, 9.938, 7.332], [7.442, 0.375, 6.798], [1.446, 9.13, 3.695], [8.567, 5.853, 3.84], [0.716, 5.918, 7.377], [7.147, 3.162, 8.103], [0.069, 7.125, 2.541], [4.683, 4.459, 6.941], [8.678, 5.401, 6.853], [2.618, 3.469, 0.812], [5.262, 4.346, 2.08]]}}, "run_times": ["melt and quench on the learned potential PET-MAD-S 1.6 (with VASP's single points, to correct its pressure), 6 runs (96 to 104 atoms): 5,415 to 9,594 s each on 4 vCPUs (AMD EPYC, Intel Xeon).", "r²SCAN+rVV10 relaxation in VASP, 6 runs (96 to 104 atoms): 299 to 789 s each on 16 vCPUs (AMD EPYC, Intel Xeon).", "r²SCAN response to a field in VASP, 4 runs (99 to 104 atoms): 935 to 1,406 s each on 16 vCPUs (AMD EPYC, Intel Xeon).", "r²SCAN response to a field in VASP (again, by damped steps, as the Born charges had missed their sum rule), 4 runs (99 to 104 atoms): 1,460 to 1,967 s each on 16 vCPUs (AMD EPYC, Intel Xeon).", "r²SCAN+rVV10 force constants in VASP, 4 runs (99 to 104 atoms): 338 to 719 s each on 16 vCPUs (AMD EPYC, Intel Xeon).", "r²SCAN+rVV10 elastic constants in VASP, 6 runs (96 to 104 atoms): 774 to 1,507 s each on 16 vCPUs (AMD EPYC, Intel Xeon).", "HSE06 levels in VASP, 4 runs (99 to 104 atoms): 114 to 183 s each on 16 vCPUs (AMD EPYC).", "r²SCAN optical spectrum in VASP, 4 runs (99 to 104 atoms): 418 to 1,124 s each on 16 vCPUs (AMD EPYC)."]}